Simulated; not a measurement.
{"formula": "Ce3AgSiS7", "space_group": "P6_3", "property": "magnetic ground state among collinear orders", "method": {"name": "r²SCAN", "program": "dft", "known_error": "On compounds of Ce, Yb and the actinides in our tests, it told rightly whether a magnet has a net moment or is an antiferromagnet in 29 of 41, and gave moments to 30 of 43 that have no magnetic order."}, "notes": ["The moments are spins alone, and a site's is that within a sphere whose radius is about 0.4 of its atom's shortest bond.", "r²SCAN leaves the 4f electron of trivalent Ce at the Fermi level, which can make an insulator a metal. A partly filled 4f shell has several states in r²SCAN, and a calculation can end in one that is up to 0.1 eV per atom above the lowest.", "The moment on Ce is the spin alone, without the orbital moment, which opposes the spin and is usually larger."], "caution": "Some of these results are doubtful; see the notes after them.", "values": {"magnetic_order": "antiferromagnetic", "kind_of_order_is_decided_in_this_method": false, "net_moment_μB_per_formula_unit": 0.0, "site_moments_μB": {"Ce": [0.99, -0.99]}, "list_of_orders": [{"order": "spins opposed in 2/3 of the Ce–Ce pairs at 4.38 Å, 1/3 at 4.89 Å, 1/3 at 5.57 Å, 1/3 at 5.70 Å and none at 5.79 Å", "energy_meV_per_magnetic_atom": -2.3}, {"order": "the ground state's order (spins opposed in 1/3 of the Ce–Ce pairs at 4.38 Å, 2/3 at 4.89 Å, all at 5.57 Å, 2/3 at 5.70 Å and none at 5.79 Å)", "energy_meV_per_magnetic_atom": -1.8}, {"order": "spins opposed in half of the Ce–Ce pairs at 4.38 Å, 2/3 at 4.89 Å, half at 5.57 Å, 2/3 at 5.70 Å and all at 5.79 Å", "energy_meV_per_magnetic_atom": -1.8}, {"order": "spins opposed in 1/3 of the Ce–Ce pairs at 4.38 Å, 1/3 at 4.89 Å, 1/3 at 5.57 Å, 1/3 at 5.70 Å and none at 5.79 Å", "energy_meV_per_magnetic_atom": -1.4}, {"order": "parallel spins", "energy_meV_per_magnetic_atom": 0}]}, "structure": {"cell": {"a": 10.39, "c": 5.79}, "sites": [["Ag", "2a", 0, 0, 0], ["Ce", "6c", 0.1239, 0.3599, 0.4527], ["Si", "2b", "1/3", "2/3", 0.8638], ["S", "2b", "1/3", "2/3", 0.2274], ["S", "6c", 0.0894, 0.2655, 0.9676], ["S", "6c", 0.117, 0.5913, 0.7221]], "relaxed_in": "r²SCAN", "starting_structure": "a calculated one from the Materials Project"}, "ground_state": {"method": "r²SCAN", "program": "dft", "energy_above_hull_meV_per_atom": 0}, "notes_on_the_results": {"notes": ["By their coarse meshes of k-points, the list's energies can be several meV off.", "With no atom moved, an order that alternates from cell to cell lies 1.1 meV per Ce lower than the order that the search found.", "The magnetic order is undecided, since the lowest states are too close to rank with confidence. One of them has a net moment of 1.0 μB per formula unit, and the values are for another. Spins are opposed in 1/3 of the Ce–Ce pairs at 4.38 Å and in 2/3 at 4.89 Å. The spins form alternating (100) layers, 1.0 to 2.5 Å apart. The pairs that S bridges at over 140° are Ce–S–Ce at 5.70 Å (149°), 2/3 opposed; and Ce–S–Ce at 5.79 Å (147°), all parallel.", "No state is clearly lower than this one, of those found from 14 collinear starts. The list's distances and energies, per Ce, are from rougher runs with fewer k-points, on the structure relaxed from parallel spins. With the full k-points, and relaxed only where that promised a gain, this state lies 2.5 meV per Ce below parallel spins. Relaxing this order promised next to no gain, so its structure is the one to which the parallel start relaxed. The order that is lowest in the list has no final run to set against this one, so the pattern of the opposed spins is in doubt. The list leaves out further states, from −1.3 up.", "Beside the open 4f shell of trivalent Ce, the gap in r²SCAN usually opens at the 4f levels, and one of this size was typically a third of HSE06's in our tests."]}}